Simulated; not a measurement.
{"formula": "Sr2PdO3", "space_group": "Immm", "property": "electronic permittivity and Born charges", "method": {"name": "HSE06 perturbation theory, with the ions held, on the structure from r²SCAN", "program": "dft", "known_error": "In our tests of HSE06 on 19 crystals without moments, the electronic permittivity was typically 2% from the measured one, and at worst 35% too low."}, "notes": ["The indices and the reflectance, at normal incidence, hold well below the gap and above the vibrations, and the polarisability is by Clausius and Mossotti's relation. A single permittivity is a mean over directions, and the single index and the reflectance follow from the mean electronic permittivity. The principal indices are listed lowest first, and the birefringence is their spread.", "Tensors have x along a and y in the plane of a and b, and a Born tensor is that of the atom at its site's listed position, with a row for each direction of the field. An element's sites are numbered in the structure's order."], "caution": "Some of these results are doubtful; see the notes after them.", "values": {"electronic_permittivity": 4.49, "refractive_index": 2.12, "principal_refractive_indices": [1.99, 2.169, 2.19], "birefringence": 0.2, "reflectance_below_the_gap": 0.129, "electronic_polarisability_Å3_per_formula_unit": 11.6, "electronic_permittivity_tensor": [[3.96, 0, 0], [0, 4.8, 0], [0, 0, 4.7]], "born_charges_e": [{"site": "Sr", "mean": 2.57, "tensor": [[2.58, 0, 0], [0, 2.41, 0], [0, 0, 2.73]]}, {"site": "Pd", "mean": 1.56, "tensor": [[-0.49, 0, 0], [0, 2.82, 0], [0, 0, 2.36]]}, {"site": "O1", "mean": -2.28, "tensor": [[-1.31, 0, 0], [0, -4.15, 0], [0, 0, -1.37]]}, {"site": "O2", "mean": -2.21, "tensor": [[-1.68, 0, 0], [0, -1.74, 0], [0, 0, -3.22]]}]}, "structure": {"cell": {"a": 3.533, "b": 4, "c": 12.797}, "sites": [["Sr", "4i", 0, 0, 0.353], ["Pd", "2a", 0, 0, 0], ["O", "2d", 0.5, 0, 0.5], ["O", "4i", 0, 0, 0.1602]], "relaxed_in": "r²SCAN", "starting_structure": "a measured one from the Crystallography Open Database"}, "ground_state": {"method": "r²SCAN", "program": "dft", "energy_above_hull_meV_per_atom": 0, "magnetic_order": "none"}, "notes_on_the_results": {"notes": ["Where the gap without exact exchange is narrow or closed, as it is here, HSE06's electronic permittivity can be far off.", "The structure's stability wasn't tested in HSE06. In r²SCAN a vibration at Γ is imaginary, at 89i cm⁻¹.", "The remaining notes are on the crystal's structure and ground state.", "In our tests on compounds of Rh, Ir, Pd, Pt or Au with oxygen or a halogen, so narrow a gap in r²SCAN was typically 45 to 65% narrower than HSE06's, which may itself be too wide."]}, "run_times": {"this_property": ["HSE06 single point (6 atoms, 120 k-points): 9 s on 16 vCPUs (AMD EPYC).", "HSE06 DFPT permittivity and Born charges with their ground state (6 atoms, 120 k-points): 97 min on 16 vCPUs (AMD EPYC).", "HSE06 DFPT permittivity and Born charges with their ground state (6 atoms, 405 k-points, 640-point k-mesh for the field's response in a reduced basis, 48-point k-mesh for the exact exchange in that response): 18 min on 32 vCPUs (Intel Xeon).", "Together these used 35 vCPU-hours."]}}